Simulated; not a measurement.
{"formula": "TiNiSn", "space_group": "F-43m", "property": "surface energy and band edges", "of": {"face": "(1 0 0)", "terminations": ["Ni, with TiSn at 1.48 Å beneath it as cut", "TiSn, with Ni at 1.48 Å beneath it as cut"]}, "method": {"name": "r²SCAN on a slab, with HSE06 for the band edges that are marked so", "program": "dft", "known_error": "In our tests on ten faces, ionisation energies were on average 0.4 eV off in HSE06 and 0.8 in r²SCAN, and up to 1.1 and 1.7 too low (MgO), and seven faces' affinities 0.3 and 0.4 eV off on average, and up to 0.9 and 1.2; the surface energy is untested."}, "notes": ["The slab has no spin, so any moment that Ni would take up at the face is left out.", "The band edges given are the crystal's own.", "The surface stress is rough: in our test on one face of a metal, it went from 0.8 to 1.9 N/m with the mesh and the thickness.", "The cut breaks 11.5 Ni–Sn (2.56 Å), 11.5 Ti–Ni (2.56 Å) and 11.5 Ti–Sn (2.95 Å) bonds per nm², for the two new faces together.", "The slab's two sides differ, so its energy and stress are their means, and any pair of numbers is in the order of the terminations.", "The slab is bare and stoichiometric. A learned potential (PET-OMat) chose its cut and starting positions, from which r²SCAN relaxed it, with its middle held. A reconstruction may have been missed.", "The values leave out spin–orbit coupling.", "The remaining notes are on the crystal's structure and ground state.", "In an intermetallic compound, boride, carbide or silicide of a transition metal, the gap in r²SCAN can be too wide as well as too narrow."], "caution": "Some of these results are doubtful; see the notes after them.", "structure": {"cell": {"a": 5.905}, "sites": [["Ti", "4a", 0, 0, 0], ["Ni", "4c", 0.25, 0.25, 0.25], ["Sn", "4b", 0.5, 0.5, 0.5]], "relaxed_in": "r²SCAN", "starting_structure": "a calculated one from the Materials Project", "slab": {"atoms": 21, "thickness_A": 20.7, "surface_cell": {"a": 4.18, "b": 4.18, "gamma": 90.0}}}, "values": {"mean_surface_energy_J_per_m2": 2.09, "ionisation_energy_eV": [4.42, 4.58], "electron_affinity_eV": [3.87, 4.03], "ionisation_energy_hse06_eV": [4.3, 4.73], "electron_affinity_hse06_eV": [3.7, 4.14], "work_function_eV": [3.94, 4.1], "mean_tensile_surface_stress_averaged_over_directions_N_per_m": 1.7, "outer_atoms_move_out_from_slab_middle_A": [{"Ni": -0.14}, {"Ti": -0.09, "Sn": 0.1}]}, "ground_state": {"method": "r²SCAN", "program": "dft", "energy_above_hull_meV_per_atom": 0, "magnetic_order": "none"}, "notes_on_the_results": {"notes": ["The slab has no gap, because its faces have states of their own or charge passes between them. Moments or a larger reconstruction could open a gap and lower the energy.", "HSE06 was run on a mesh that is coarse for a slab with no gap, so its band edges are less sure.", "Another cut of this face gives 2.04 J/m².", "The remaining notes are on the crystal's structure and ground state.", "Learned potentials relaxed some other structures of this formula and put them higher, and DFT didn't calculate them, so one may still be lower."]}, "run_times": {"this_property": ["The learned potential PET-OMat, first guess at the structure, which DFT may not use (3 atoms): 13 s on 4 vCPUs (AMD EPYC).", "The learned potential PET-OMat, screening and relaxations of candidate slabs, 3 runs (at most 128 atoms): from 25 s (1 face) to 74 s (7 faces) on 16 vCPUs, summing to 2.1 min.", "r²SCAN single point, 14 runs: from 9 s (3 atoms, 490 k-points) to 77 s (21 atoms, 35 k-points, cell with vacuum) on 4 vCPUs, summing to 8.8 min.", "r²SCAN single point, 6 runs (cell with vacuum): from 18 s (15 atoms, 169 k-points) to 1.9 min (42 atoms, 100 k-points) on 16 vCPUs (AMD EPYC), summing to 4.8 min.", "r²SCAN relaxation in a fixed cell (15 atoms, 36 k-points, cell with vacuum, 4 steps): 41 s on 4 vCPUs (Intel Xeon Platinum 8259CL).", "r²SCAN relaxation in a fixed cell, 9 runs (cell with vacuum): from 13 s (15 atoms, 36 k-points, 4 steps) to 52 s (42 atoms, 49 k-points, 2 steps) on 16 vCPUs (AMD EPYC), summing to 4.0 min.", "r²SCAN single point with band energies, 3 runs (cell with vacuum): from 23 s (21 atoms, 49 k-points, bands at 16 k-points) to 98 s (42 atoms, 100 k-points, bands at 28 k-points) on 16 vCPUs (AMD EPYC), summing to 3.3 min.", "r²SCAN single point with band energies (3 atoms, 7×7×7 k-mesh, bands at 1 k-point): 5 s on 4 vCPUs (AMD EPYC).", "HSE06 single point with band energies (3 atoms, 7×7×7 k-mesh, bands at 4 k-points): 9 s on 16 vCPUs (AMD EPYC).", "HSE06 single point, 4 runs (cell with vacuum): from 2.9 min (15 atoms, 16 k-points) to 38 min (30 atoms, 16 k-points) on 16 vCPUs, summing to 56 min.", "Together these used 19 vCPU-hours.", "These runs were for 4 cuts of its faces together."]}}